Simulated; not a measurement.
{"formula": "Ru", "space_group": "P6_3/mmc", "property": "barrier to an atom's migration", "of": {"atom": "Ru", "mechanism": "vacancy", "path": "the easiest that leads in all three directions"}, "method": {"name": "r²SCAN in a supercell, on paths from nudged elastic bands in the learned potential PET-MAD", "program": "The DFT code, with UPET 0.3.1 and ASE 3.30 for the paths", "known_error": ""}, "notes": ["The barrier is the least energy, above the lowest form of one isolated vacancy, at which the hops that were found join into one network in three directions. The energy to make the vacancy, its binding to other defects, and zero-point motion are left out.", "The supercell has 48 atoms and repeats every 8.7 Å, with the crystal's lattice held. The vacancy is neutral, since the crystal is a metal.", "The potential's own figures and the size corrections come from structures that the learned potential PET-MAD relaxed and DFT didn't. The potential was trained on r²SCAN.", "Each energy has its own size correction, for the strain between the defect and its periodic copies, which the potential finds in a cell of 288 atoms.", "An element's sites are numbered in the order in which the structure lists them.", "The search follows a limited number of forms and hops, and can miss a lower path.", "Fixed settings of the search for hops, unless a run says otherwise: BFGS relaxes the defect's forms to 0.015 eV/Å or for 150 steps, whichever comes first. Each hop is first relaxed halfway along, in up to 5 of the roomiest ways past the atoms in between. Only hops that may bear on a barrier, and a few more, get a band, by one of those ways. Another way gets one only if its middle lies below that band's top, so a lower way can be missed. A band starts with 5 to 9 images between its ends, and has springs of 1 eV/Å² and the improved tangent. FIRE moves it to 0.3 eV/Å or for 25 steps, and then, with its top image climbing and looser limits for the others, to 0.04 eV/Å or for 80 steps. A band that passes a resting place is split there. A top image that hasn't settled is then moved on its own, by BFGS. A hop is given up if its ends relax to other places, if over 0.12 eV/Å is left on its top image, or if an atom jumps over 2.2 Å between images. In a larger cell BFGS relaxes each form and saddle to 0.01 eV/Å or for 110 steps, with a saddle kept from moving along its unstable mode, or along its band if none is found. It counts as lost there if its fastest atom's distance to one of its 4 nearest neighbours changes by over 0.3 Å. Any band still running 120 minutes into the search is stopped, and so is any relaxation at 180 minutes.", "Fixed settings of the denser bands in PET-MAD: up to 12 hops that still have no saddle, and may decide the easiest path or the barrier that was asked for, get such bands from two starts, and keep the lower. Those have 7 to 35 images between their ends, whatever number the run has set, and springs of 5 eV/Å². FIRE moves them whole for up to 250 steps, and only then do their top images climb, by BFGS. They are given up 220 minutes into the search, and in this potential the search's other two limits on time are 180 minutes longer than usual.", "Fixed settings of DFT's correction of a hop: it takes up to 10 quasi-Newton steps, which start from the potential's force constants and move no atom over 0.2 Å. They end once the next is predicted to change the energy by under 0.02 eV, or 0.06 after the last that is allowed, and that change is added. A saddle whose first forces reach 0.15 eV/Å (rms) is also tested by a step off it, if any step is left.", "The remaining notes are on the crystal's structure and ground state.", "A crystal with this formula and space group has been made, but this one began from another, predicted structure, and needn't have the same arrangement of atoms."], "values": {"barrier_in_all_three_directions_eV": 2.09, "hops_calculated_in_DFT": [{"between": "Ru2 and Ru1", "length_Å": 2.66, "saddle_above_the_lowest_form_eV": 2.09}], "neighbours_of_the_moving_atom": {"at_the_limiting_saddle": "4 Ru at 2.45 to 2.51 Å", "nearest_other_atom_there": "Ru at 2.93 Å", "nearest_Ru_there_had_they_not_moved": "2.30 to 2.34 Å", "nearest_Ru_when_it_is_on_its_lattice_site": "12 at 2.68 Å"}, "size_correction_in_the_barrier_eV": 0.04, "by_the_learned_potential_alone": {"barrier_in_all_three_directions_eV": 1.96, "energies_along_the_limiting_hop_without_size_correction_eV": [0.0, 0.38, 1.34, 1.92, 1.4, 0.6, 0.19], "limiting_hop_bows_by_Å": 0.0}}, "structure": {"cell": {"a": 2.688, "c": 8.652}, "sites": [["Ru", "2a", 0, 0, 0], ["Ru", "2c", "1/3", "2/3", 0.25]], "relaxed_in": "r²SCAN", "starting_structure": "a calculated one from the Alexandria database"}, "ground_state": {"method": "r²SCAN", "program": "dft", "energy_above_hull_meV_per_atom": 89, "magnetic_order": "none"}, "notes_on_the_results": {"notes": ["As the potential relaxes it, without DFT, the vacancy is lowest at Ru2. It is 0.19 eV higher at Ru1.", "For the vacancy, DFT's energy is that of a structure which the potential relaxed and DFT didn't, since DFT's forces on it were already small.", "On the potential's vacancy and saddle, r²SCAN found forces of 0.13 eV/Å (rms). Relaxing the saddle in r²SCAN moved atoms by up to 0.06 Å. That took 1 step for the saddle.", "Of 4 candidate hops, the potential has a finished band for 3. The search dropped 1 of the 4 beforehand, for lying over about 5 eV halfway or for sliding to another resting place. With no correction for the cell's size, it has the limiting hop's top at 1.92 eV. The lowest hops that this calculation left to the potential are one from Ru2 to Ru2, of 2.69 Å along a, with its top at 1.49 eV; one from Ru1 to Ru1, of 2.69 Å along a, at 2.14 eV.", "The easiest path, which crosses the crystal in the ab plane, takes 1.79 eV, by a calculation that rests partly on structures which only the potential relaxed.", "In the supercell the potential has 1.49 eV for the saddle that limits its own easiest path, and on the same structures, with no atom moved, a second potential, PET-OMat, has 1.85 eV.", "The remaining notes are on the crystal's structure and ground state.", "Another structure of this formula, a measured one (COD 9017842) in space group P6_3/mmc too but with its atoms arranged differently, lies 88 meV per atom below the crystal."]}, "run_times": {"this_property": ["The learned potential PET-MAD, relaxations and nudged elastic bands for a vacancy's hops, then single points of the smaller cell in PET-OMat (47 atoms, at least 3 paths, minima and saddles relaxed again with 287 atoms): 2.0 min on 16 vCPUs (Intel Xeon).", "The learned potential PET-MAD, finite-difference Hessian to precondition DFT's steps, 2 runs (47 atoms): 26 to 28 s each on 4 vCPUs (Intel Xeon).", "r²SCAN single point, 4 runs (47 atoms, 5×5×5 k-mesh): 37 s to 2.8 min each on 16 vCPUs (AMD EPYC), summing to 7.0 min.", "Together these used 2.5 vCPU-hours."]}}